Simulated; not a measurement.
{"formula": "YCuSe2", "space_group": "P-42_1m", "property": "relaxed structure and formation energy", "method": {"name": "r²SCAN", "program": "dft", "known_error": "On compounds other than oxides and halides in our tests, it missed measured formation enthalpies by 0.06 eV per atom and volumes by 1.6% on average. Its competing phases and elements may have used any of our builds. Put on one zero, their energies agreed within 0.13 meV per atom in nine of ten, but about one magnetic run in fifty ended in another state."}, "notes": ["A learned potential took the relaxation's first steps, and DFT finished it. No distortion of lower symmetry was looked for, except any that an order of spins or orbitals brings, so the crystal may be unstable against one.", "The hull is built from a list of measured and predicted phases of these elements, in the same method. Most of those were relaxed by a learned potential and then loosely by DFT, which in a few left the potential's cell as it was.", "In our tests the cohesive energies of 22 transition metals missed by 0.4 eV per atom on average, and a compound carries its elements' errors in proportion.", "The formation energy is relative to hcp Y (ferromagnetic in r²SCAN, unlike the real metal; the moments lower that metal by about 40 meV per Y atom), fcc Cu and trigonal Se.", "r²SCAN puts Cu's and Ag's filled d levels too high, so such a compound's gap is typically 0.6 to 1.1 eV too narrow, and can close."], "structure": {"cell": {"a": 6.518, "c": 4.385}, "sites": [["Y", "2c", 0, 0.5, 0.2544], ["Cu", "2a", 0, 0, 0], ["Se", "4e", 0.1998, 0.6998, 0.7613]], "relaxed_in": "r²SCAN", "before_relaxation": {"source": "a calculated one from the Alexandria database", "space_group": "P-42_1m", "cell": {"a": 6.522, "c": 4.44}, "sites": [["Y", "2c", 0, 0.5, 0.2423], ["Cu", "2a", 0, 0, 0], ["Se", "4e", 0.1989, 0.6989, 0.7536]]}}, "values": {"formation_energy_eV_per_atom": -1.377, "energy_above_hull_meV_per_atom": 57, "cohesive_energy_eV_per_atom": 4.64, "band_gap_eV": 1.28, "gap_is_direct": true, "least_direct_gap_eV": 1.28, "density_g_per_cm3": 5.53, "volume_Å3_per_atom": 23.28, "magnetic_order": "none", "dimensions_of_bonding": 3, "is_polar": false, "nearest_neighbours_Å": {"Cu–Se": 2.57, "Y–Se": 2.77}, "neighbours": {"Y": "6 Se (2 at 2.77, 2 at 2.84 and 2 at 2.89 Å) [YSe₆ octahedron, angles 79 to 100°]", "Cu": "4 Se at 2.57 Å [CuSe₄, with angles of 100 and 132°]", "Se": "2 Cu at 2.57 Å and 3 Y (1 at 2.77, 1 at 2.84 and 1 at 2.89 Å)"}, "shortest_distances_of_other_pairs_Å": {"Y–Cu": 3.44}, "lowest_mixture_of_other_formulas": [{"formula": "Y2Se3", "space_group": "Fddd", "share_of_atoms": 0.625, "formation_energy_eV_per_atom": -2.198, "structure_is_from": "the Materials Project"}, {"formula": "Cu3Se2", "space_group": "P-42_1m", "share_of_atoms": 0.312, "formation_energy_eV_per_atom": -0.191, "structure_is_from": "the Materials Project"}, {"formula": "Cu", "share_of_atoms": 0.062}], "energy_above_that_mixture_meV_per_atom": 57}, "measured": ["Measured on CuYSe2 (trigonal, P-3): density 5.57 g/cm³ (X-ray)."], "notes_on_the_results": {"notes": ["Through its 6 Se, Y shares edges with 2 Y and 4 Cu, and corners with 8 Y (Y–Se–Y 128 to 132°) and 4 Cu. Through its 4 Se, Cu shares edges with 4 Y, and corners with 4 Y and 4 Cu (Cu–Se–Cu 127°).", "Another structure of this formula, one built by analogy with a form of CuScSe₂, in space group C2/m, lies 54 meV per atom below the crystal. That structure has a formation energy of −1.431 eV per atom and 23.2 Å³ per atom, and is listed with 8 atoms in its primitive cell. On its own mesh of k-points, that structure's gap is 1.4 eV in r²SCAN.", "No moments survive from a start with parallel spins.", "The band gap is direct, at Γ."]}, "run_times": {"relaxation_and_ground_state": ["The learned potential PET-MAD, first guess at the structure, which DFT may not use (8 atoms): 18 s on 4 vCPUs (AMD EPYC).", "r²SCAN single point, 2 runs (8 atoms): 18 s (48 k-points, spin-polarised) and 21 s (192 k-points) on 4 vCPUs (Intel Xeon).", "r²SCAN relaxation (8 atoms, 48 k-points, 4 steps): 14 s on 4 vCPUs (Intel Xeon).", "r²SCAN single point with band energies, 2 runs (8 atoms, 48 k-points): 9 s (bands at 3 k-points) and 23 s (bands at 60 k-points) on 4 vCPUs (Intel Xeon).", "Together these used 6.9 vCPU-minutes."]}}